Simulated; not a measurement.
{"formula": "Ca2VO3", "space_group": "Immm", "property": "electric field gradients and quadrupole couplings", "method": {"name": "r²SCAN+U (U = 1 eV on V)", "program": "dft", "known_error": "In our tests on 74 crystals, none a known magnet or with a U, 83 quadrupole couplings lay typically 10% from the measured ones, but small ones can be far off, and in four salts with nearly degenerate d orbitals Fe's Mössbauer splittings were mostly 1.6 to 3 times too large."}, "notes": ["The gradients are for atoms at rest. Vzz is the tensor's principal value of largest size. A coupling is the size of eQVzz/h, for the isotope's tabulated quadrupole moment Q (Stone, IAEA, INDC(NDS)-0833, 2021). A site's number counts its element's sites in the structure's order.", "The gradients are those of the magnetic state, whose order, uneven filling of the orbitals or slight distortion can give a site a gradient or an asymmetry that the structure's symmetry forbids. Where it makes a site's atoms differ, the largest is given. An NQR line leaves out the hyperfine field of that order, which would split it.", "The remaining notes are on the crystal's structure and ground state.", "In our tests on oxides, the gap in r²SCAN with a U missed measured ones by 0.5 eV on average, and was about as often too wide as too narrow.", "r²SCAN+U can choose the wrong magnetic order, or give one to a crystal that really has none."], "caution": "Some of these results are doubtful; see the notes after them.", "structure": {"cell": {"a": 3.27, "b": 4.639, "c": 9.769}, "sites": [["Ca", "4i", 0, 0, 0.3341], ["V", "2a", 0, 0, 0], ["O", "2d", 0.5, 0, 0.5], ["O", "4j", 0.5, 0, 0.1542]], "relaxed_in": "r²SCAN+U (U = 1 eV on V)", "starting_structure": "a calculated one from the Alexandria database"}, "values": {"sites": {"Ca": {"Vzz_1e21_V_per_m2": -0.89, "asymmetry": 0.92, "isotope": "43Ca", "quadrupole_coupling_size_MHz": 0.877, "highest_NQR_line_MHz": 0.171}, "V": {"Vzz_1e21_V_per_m2": 2.87, "asymmetry": 0.25, "Vzz_axis": "along b (towards a neighbouring O)", "isotope": "51V", "quadrupole_coupling_size_MHz": 3.61, "highest_NQR_line_MHz": 0.769}, "O1": {"Vzz_1e21_V_per_m2": 5.93, "asymmetry": 0.15, "isotope": "17O", "quadrupole_coupling_size_MHz": 3.67, "highest_NQR_line_MHz": 1.1}, "O2": {"Vzz_1e21_V_per_m2": -3.17, "asymmetry": 0.41, "isotope": "17O", "quadrupole_coupling_size_MHz": 1.96, "highest_NQR_line_MHz": 0.571}}}, "ground_state": {"method": "r²SCAN+U", "program": "dft", "energy_above_hull_meV_per_atom": 42, "magnetic_order": "antiferromagnetic"}, "notes_on_the_results": {"notes": ["By Löwdin's projections, V's d orbitals hold 3.55 electrons, and dxy + dx²−y² − (dxz + dyz)/2 − dz² is +0.04, with z along the axis of Vzz. These counts move charge from anions to cations, so they compare only between sites with like neighbours, and to about 0.03 electron. A positive imbalance makes Vzz more positive, but uneven p orbitals, which aren't counted, often outweigh it.", "Where the asymmetry is near 1, Vzz's sign and axis say little.", "The remaining notes are on the crystal's structure and ground state.", "The lowest calculated mixture of competing phases rests on the fitted energy of V, with which that metal's compounds are usually off by 0.1 eV for each of its atoms, and seldom by over 0.3. Alloys and other metal-rich compounds of V are left out in r²SCAN+U, and one of them might lower the mixture."]}, "run_times": {"this_property": ["r²SCAN+U single point with electric field gradients (12 atoms, 256 k-points, spin-polarised): 20 s on 16 vCPUs (AMD EPYC).", "r²SCAN+U single point (12 atoms, 256 k-points, spin-polarised): 20 s on 16 vCPUs (AMD EPYC).", "Together these used 11 vCPU-minutes."]}}